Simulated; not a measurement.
{"property": "capture of carriers at a defect's level", "host": "wurtzite GaN", "formula": "GaN", "space_group": "P6_3mc", "defect": "B on a site of Ga next to Ca on a site of Ga", "symbol": "B_Ga–Ca_Ga", "level": "(+1/0)", "series": ["Capture at the levels of B_Ga–Ca_Ga in wurtzite GaN", "Capture at the (+1/0) level of B_Ga in wurtzite GaN, alone and with a neighbouring defect", "Capture at the (+1/0) level of Ca_Ga in wurtzite GaN, alone and with a neighbouring defect"], "method": "Every value is calculated by DFT, and not measured, in our plane-wave PAW DFT code. Each is under its method's name: the screened hybrid HSE06; DD-r²SCAN, which is r²SCAN with a share of 1/ε∞ = 0.184 of unscreened exact exchange; the middle-range hybrid HISS; or plain r²SCAN, whose gap is too narrow. The cell has 156 sites, on r²SCAN's lattice, with one mean-value k-point and smooth cutoffs centred on 480 eV (HSE06 and HISS) and 510 eV (DD-r²SCAN and r²SCAN). Each charge's start came from a search of many sites, shapes and spins in r²SCAN and HSE06, on an earlier build. HSE06 relaxed those starts. To find two states that a downhill path joins, one charge's structure is then given the other charge and relaxed. Each method relaxed both states at those spins, and followed each along the line through the minima, with closed shells kept unpolarised. Lower electronic states were searched for at both minima's structures, and not at the other points. The points take a looser SCF tolerance than the default, which moved a test's energy by under 0.2 meV. Where the carrier leaves its orbital on the defect, the difference of the two curves is extended as a straight line. Levels have Kumagai and Oba's correction (Phys. Rev. B 89, 195205), and count from that method's own band edges. The ions beyond the cell are added, as a second vibration that a point charge displaces, to the relaxation energies, Huang–Rhys factors, light, barriers and cross-sections. Cross-sections follow Alkauskas, Yan and Van de Walle (Phys. Rev. B 90, 075202), on each method's anharmonic curves. All take HSE06's electron–phonon coupling with the bands within 26 meV of the edge, uncorrected for the cell's charge, and a point charge's Sommerfeld factor at HSE06's harmonic mean mass. That analysis is by our own code. There is no spin–orbit coupling, dispersion term, vibrational entropy or narrowing of the gap by vibrations.", "lab_check": {"result": "This kind missed most of the marks that were set before it was compared with measurements. Only its levels passed. The figures are HSE06's, mostly for Si, Ge and GaN, and no gate oxide or silicon nitride was checked.", "levels": "Passed in HSE06 and DD-r²SCAN, and missed in the other two. 55 of 57 were found, and missed by 0.13 eV on average (10% of the gap), and by up to 0.67. DD-r²SCAN's missed by 0.13, HISS's by 0.18 and r²SCAN's by 0.28. Differences within a host missed by 0.14 eV, which is 90% of their mean size, though those over 0.2 eV had the right sign in 93% of pairs. The only three in oxides (Ga₂O₃ and ZnO) were all about 0.4 eV too shallow (34 to 71% of their depth). HSE06's gaps of GaN and AlN are 8% too narrow, and the other hybrids' 5 to 16% too wide. Oxides' gaps may be further off.", "relaxation_energies": "Missed. 20 were too large by 0.17 eV on average (53% of the measured mean), as an offset and not a factor, and the other hybrids' were larger still. In GaN about 0.07 eV of that comes from how the measured ones are defined. Changes within a host were good to 28%, and those over 0.1 eV had the right sign in 96% of pairs. Ten phonon energies were 37% too low, largely as they leave out the ions beyond the cell.", "light": "Missed. All 16 energies were too low, by 0.45 eV on average (17%; DD-r²SCAN's missed by 12% and HISS's by 11%) and by up to 1.3 in ZnO, though changes over 0.2 eV within a host all had the right sign. Ten widths in GaN were within 11% on average, but their order was unreliable.", "cross_sections": "Missed badly. 30 of 44 got a value. The 16 that release under three times their relaxation energy were off by a median factor of 10, and by up to 10⁵. The other 14 were off by a median factor of about 6,000, and by up to 10¹⁰ or more, nearly all too low, as were all 7 at attractive centres.", "barriers": "Missed. The cross-sections' own had a value for only 11, which missed by 0.02 eV on average, or as much as their size. Of the 16 classical barriers on the curves, 8 were under 0.1 eV, and the rest were 0.12 to 2.3 eV. So a high barrier or a small cross-section here doesn't show that the real capture is slow."}, "known_error": "A random sample, of 69 levels of 25 defects, was repeated in HSE06 in a cell about twice as large, at one k-point. In gaps over 2 eV the levels moved by 0.3% of the gap on average, the relaxation energies by 1.5% of their mean and the barriers by 5% of theirs. In narrower gaps those were 1.3%, 7% and 27%, the last mostly in a few cases. Cross-sections typically moved under twofold, but at worst by over 10⁵ (in Ge). By the later, fuller set of those repeats, about one in nine distances between the minima, and one in seven Huang–Rhys factors, moved by 10% or more. Searching 26 crossings in all coordinates changed their barriers by about 20% of their mean, and lowered 5 by over 0.1 eV. In a small cell, VASP's HSE06 repeated 172 sums of the two relaxation energies to 0.3% of their mean in the wider gaps, and to 0.5% in the narrower. In one more it ended in another electronic state, and was 55% higher. A barrier that rests on an extended curve is rough. Searching 61 defects again, with three times the random moves, found a lower state at 7 of their 183 stable charges (4%).", "definitions": "Q is the mass-weighted distance along the straight line from the higher charge's minimum (x = 0) to the lower's (x = 1). A charge's relaxation energy is its energy at the other's structure above its own minimum. Its phonon energy is from the cell's curvature along Q about that minimum, and its Huang–Rhys factor counts the phonons in its relaxation. A barrier on the curves is the least classical energy at which the two states meet, with the carrier at its band's edge. Tunnelling or a crossing off the line can make a real activation energy far lower, and a repulsive centre's field adds to it. Marcus's is (released − λ)²/4λ, for the mean relaxation energy λ, where the two are within twofold. A capture is inverted if it releases more than the final charge's relaxation energy. Light's energies are vertical ones, between the level and that band's edge. They're given where they lie in the gap and both charges keep the carrier on the defect, and don't show that it glows. A width is at half height, for a Gaussian. It takes one vibration along the line for all those in the cell, and so is narrower than they would give wherever soft and stiff ones both take part. A cross-section is for direct capture by many phonons alone, into one final structure, and is the coefficient over √(3kT/m), with the density-of-states mass. It leaves out capture through excited or hydrogen-like states, other vibrations, Auger capture and light, so a real one can be far larger. The carrier is taken to be in its band, though many oxides trap holes by themselves. A host's atom between the sites, with an empty site beside it, has sometimes just swung aside by about 1 Å, with its bonds whole. A small v is a vacancy.", "notes_with_values_in_HSE06_unless_they_name_another_method": ["Some of these results are doubtful; see the notes after them."], "band_gap_eV": {"HSE06": 3.21, "DD-r²SCAN": 3.69, "HISS": 4.06, "r²SCAN": 2.36}, "level_above_valence_band_eV": {"HSE06": 0.05, "DD-r²SCAN": 0.33, "HISS": 0.39}, "distance_between_the_minima_u½Å": {"HSE06": 1.87, "DD-r²SCAN": 1.93, "HISS": 1.99}, "longest_move_of_an_atom_Å": {"HSE06": 0.15, "DD-r²SCAN": 0.14, "HISS": 0.14}, "part_of_each_relaxation_energy_from_ions_beyond_the_cell_eV": 0.14, "states": [{"charge": 1, "net_spin_μB": 2, "structure_in_HSE06": "One B lies 0.65 Å from a 4-fold site of Ga, with 3 N at 1.45 to 1.54 Å. One Ca lies on a 4-fold site of Ga, with 4 N at 2.21 to 2.29 Å. Those two atoms are 3.26 Å apart.", "relaxation_is_a_rough_one_from_an_extended_curve_in": "HSE06 and DD-r²SCAN", "relaxation_energy_eV": {"HSE06": 0.51, "DD-r²SCAN": 0.52, "HISS": 0.68}, "phonon_energy_meV": {"HSE06": 30, "DD-r²SCAN": 32, "HISS": 34}, "Huang_Rhys_factor": {"HSE06": 14.0, "DD-r²SCAN": 13.0, "HISS": 17.0}}, {"charge": 0, "net_spin_μB": 1, "structure_in_HSE06": "One B lies 0.66 Å from a 4-fold site of Ga, with 3 N at 1.44 to 1.54 Å. Those two atoms are 3.27 Å apart.", "relaxation_energy_eV": {"HSE06": 0.63, "DD-r²SCAN": 0.68, "HISS": 0.76}, "phonon_energy_meV": {"HSE06": 35, "DD-r²SCAN": 35, "HISS": 37}, "Huang_Rhys_factor": {"HSE06": 16.0, "DD-r²SCAN": 17.0, "HISS": 18.0}}], "electron_capture": {"reaction": "B_Ga–Ca_Ga(+1) + e⁻ → B_Ga–Ca_Ga(0)", "centre": "attractive", "energy_released_eV": {"HSE06": 3.16, "DD-r²SCAN": 3.36, "HISS": 3.67}, "barrier_rests_on_an_extended_curve_in": "HSE06, DD-r²SCAN and HISS", "barrier_on_the_curves_eV": {"HISS": "over 2.5"}, "Marcus's_barrier_eV": {"HSE06": "over 2.5", "DD-r²SCAN": "over 2.5", "HISS": "over 2.5"}, "emitted_light_eV": {"HSE06": 2.53, "DD-r²SCAN": 2.68, "HISS": 2.9}, "its_width_at_0_K_eV": {"HSE06": 0.41, "DD-r²SCAN": 0.42, "HISS": 0.44}, "doubts_on_the_cross_section": "In HSE06 the capture releases over three times its relaxation energy, where one vibration gives far too little, and other routes usually take over. The coupling along the line is very weak, as it is where symmetry forbids it, so other vibrations, or a band just past the edge, may carry the capture. An attractive centre often captures much faster through its hydrogen-like states.", "direct_multiphonon_cross_section_at_300_K_cm²": {"HSE06": "under 1e-24", "DD-r²SCAN": "under 1e-24", "HISS": "under 1e-24"}, "in_HSE06": {"coupling_eV_per_u½Å": 0.0008, "coupling_taken_at": "B_Ga–Ca_Ga(+1)", "Sommerfeld_factor_at_300_K": 7.4}}, "hole_capture": {"reaction": "B_Ga–Ca_Ga(0) + h⁺ → B_Ga–Ca_Ga(+1)", "centre": "neutral", "energy_released_eV": {"HSE06": 0.05, "DD-r²SCAN": 0.33, "HISS": 0.39}, "barrier_rests_on_an_extended_curve_in": "HSE06 and DD-r²SCAN", "barrier_on_the_curves_eV": {"DD-r²SCAN": 0.02, "HISS": 0.04}, "Marcus's_barrier_eV": {"HSE06": 0.12, "DD-r²SCAN": 0.03, "HISS": 0.04}, "absorbed_light_that_frees_the_carrier_eV": {"HSE06": 0.68, "DD-r²SCAN": 1.01, "HISS": 1.15}, "direct_multiphonon_cross_section_at_300_K_cm²": {"HSE06": 4.7e-16, "DD-r²SCAN": 2.5e-14, "HISS": 1.2e-14}, "its_range_among_the_hybrids_in_decades": 1.7, "in_HSE06": {"coupling_eV_per_u½Å": 0.061, "coupling_taken_at": "B_Ga–Ca_Ga(+1)", "Sommerfeld_factor_at_300_K": 1.0, "coefficient_at_300_K_cm³_per_s": 4.7e-09, "cross_section_cm²": {"150 K": 8.7e-17, "450 K": 9.7e-16}, "its_activation_energy_near_300_K_eV": 0.05}}, "agreement_between_methods": {"the_level_lies": {"in the gap's lower half": "HSE06, DD-r²SCAN and HISS"}, "the_lower_barrier_on_the_curves_is": {"the hole's": "HSE06, DD-r²SCAN and HISS"}, "the_electron's_capture_is": {"inverted": "HSE06, DD-r²SCAN and HISS"}, "the_hole's_capture_is": {"not inverted": "HSE06, DD-r²SCAN and HISS"}, "range_of_λ_among_the_hybrids_as_percent_of_its_mean": 25}, "atoms_in_HSE06": {"orbital_that_takes_the_carrier": "By Löwdin's projections at x = 0.5 and one k-point, which can make like atoms differ, it has 55% on N6 (mostly p), 7% on N9 (mostly p) and 7% on N10 (mostly p), and 8% on the half of the atoms that is furthest from the defect.", "bonds_and_near_distances_that_change_most_Å_from_+1_to_0": ["Ga1–N6 1.965 → 1.885", "Ga2–N6 1.963 → 1.890", "N6–Ca1 2.290 → 2.220", "N7–Ca1 3.072 → 3.142", "N6–Ga3 1.958 → 1.891", "Ga2–N8 1.937 → 1.973"], "columns": "atom | place at x = 0, in Å from the defect's middle | move to x = 1, in Å | moments at x = 0 and 1, in μB | Bader charges likewise", "nearest_atoms": ["Ca1 | -0.03 1.18 1.12 | 0.06 -0.03 0.05 | 0.07 0.01 | 1.50 1.48", "N1 | 0.03 -0.95 0.31 | 0.00 -0.03 -0.01 | 0.02 0.02 | -1.95 -1.95", "N2 | 1.37 -1.44 -1.81 | 0.00 0.00 -0.01 | 0.01 0.01 | -1.87 -1.87", "N3 | -1.32 -1.44 -1.81 | 0.00 0.00 -0.01 | 0.01 0.01 | -1.86 -1.87", "N4 | 1.80 2.32 0.64 | 0.03 0.01 -0.01 | 0.01 0.00 | -1.73 -1.74", "N5 | 0.01 1.29 3.38 | 0.01 0.00 0.05 | 0.01 0.00 | -1.73 -1.74", "N6 | -1.89 2.40 0.59 | 0.12 -0.07 0.04 | 0.65 0.00 | -1.33 -1.74", "N7 | 0.03 1.59 -1.93 | 0.00 0.01 -0.02 | 0.75 0.74 | -1.24 -1.24", "Ga1 | -1.67 2.30 -1.36 | 0.00 -0.01 0.11 | 0.04 0.02 | 1.68 1.68", "Ga2 | -3.27 1.26 1.38 | 0.07 0.07 -0.04 | 0.02 0.00 | 1.68 1.68", "Ga3 | -1.58 4.17 1.38 | -0.02 -0.09 -0.04 | 0.02 0.00 | 1.68 1.69", "N8 | -3.13 -0.55 0.70 | -0.01 0.01 0.00 | 0.00 0.00 | -1.69 -1.69", "N10 | -3.18 4.99 0.69 | 0.00 0.02 0.01 | 0.06 0.00 | -1.66 -1.69"]}, "curves_in_HSE06": {"columns": "x | Q in u½Å | the cell's energy in eV above its own minimum, of B_Ga–Ca_Ga(+1) | of B_Ga–Ca_Ga(0). Brackets mark a point that the curve leaves out, as one charge's electrons are changing their state there or before it, and a dash one that wasn't obtained.", "points": ["-2.54 | -4.75 | 2.586 | –", "-1.85 | -3.46 | 1.393 | –", "-1.21 | -2.27 | 0.601 | (1.737)", "-0.62 | -1.16 | 0.155 | 1.242", "0.00 | 0.00 | 0.000 | 0.487", "0.25 | 0.47 | 0.023 | 0.277", "0.50 | 0.93 | 0.087 | 0.124", "0.75 | 1.40 | (0.162) | 0.031", "1.00 | 1.87 | (0.203) | 0.000", "1.53 | 2.86 | (0.370) | 0.144", "2.08 | 3.89 | (0.824) | 0.605", "2.63 | 4.92 | – | 1.403", "3.22 | 6.01 | – | 2.601"]}, "host_crystal": {"primitive_cell_Å": ["3.1839 0.0000 0.0000", "-1.5920 2.7574 0.0000", "0.0000 0.0000 5.1846"], "supercell_matrix": [[3, -1, 1], [-2, -3, 2], [1, -2, -2]], "nearest_image_Å": 12.6, "means_over_directions_in_r²SCAN": {"optical_permittivity": 5.43, "static_permittivity": 9.95, "mean_longitudinal_optical_phonon_meV": 91}, "masses_of_one_band_and_valley_in_HSE06": {"electron": {"density_of_states": 0.2, "harmonic_mean": 0.2}, "hole": {"density_of_states": 1.4, "harmonic_mean": 0.51}}}, "notes_on_the_results": {"notes_with_values_in_HSE06_unless_they_name_another_method": ["The search for starts, in HSE06 or r²SCAN, met a state well under its own lowest B_Ga–Ca_Ga(+1), at this charge or another, in which the host had rearranged further or another defect had formed. That state wasn't taken as a start.", "In r²SCAN a carrier spread over the cell on relaxing, so there are no values."]}, "run_times": ["HSE06 relaxation and search for lower electronic states in our DFT code, 3 runs (156 atoms): 28 to 32 s each on one H100.", "HSE06 in our DFT code: both charges' relaxations, the points of both curves, and the searches for lower electronic states (156 atoms): 211 s on one H100.", "HSE06 relaxation of the perfect supercell, and band edges in the primitive cell, in our DFT code (156 atoms): 19 s on one H200.", "HSE06 electron–phonon couplings with the band edges in our DFT code (156 atoms): 90 s on one H100.", "DD-r²SCAN in our DFT code: both charges' relaxations, the points of both curves, and the searches for lower electronic states (156 atoms): 246 s on one H100.", "DD-r²SCAN relaxation of the perfect supercell, and band edges in the primitive cell, in our DFT code (156 atoms): 17 s on one H200.", "HISS in our DFT code: both charges' relaxations, the points of both curves, and the searches for lower electronic states (156 atoms): 364 s on one H100.", "HISS relaxation of the perfect supercell, and band edges in the primitive cell, in our DFT code (156 atoms): 28 s on one H200.", "r²SCAN in our DFT code: both charges' relaxations, the points of both curves, and the searches for lower electronic states (156 atoms): 1,229 s on 32 vCPUs (AMD EPYC 9755).", "r²SCAN relaxation of the perfect supercell, and band edges in the primitive cell, in our DFT code (156 atoms): 12 s on one H200."]}